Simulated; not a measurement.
{"formula": "K3Ge(OH)S3·H2O", "space_group": "P-1", "property": "infrared spectrum", "method": {"name": "r²SCAN, from the harmonic vibrations at Γ and the Born charges", "program": "dft", "known_error": "In our tests of r²SCAN on 200 measured infrared and Raman lines of 41 crystals, half of the frequencies were within 1.6% and nine in ten within 7%, soft ones worst, but no intensity was compared with a measurement."}, "notes": ["By symmetry, the optical modes are 36Ag, seen in Raman spectra alone; and 33Au, seen in infrared spectra alone.", "Only a few kinds of bond are examined in naming a mode's motion, so it may also stretch others.", "The lines are at their harmonic, transverse frequencies. Stability away from Γ wasn't calculated. Intensities are areas, averaged over directions and for a mole of the formula as it's written. A relative one has the largest as 100, and is null where symmetry forbids the line. Only the main shares of the kinetic energy are given.", "Harmonic stretches of bonds to H lie several per cent above the real ones.", "The remaining notes are on the crystal's structure and ground state.", "The gap in r²SCAN is typically 20 to 30% too narrow, by our tests."], "structure": {"cell": {"a": 6.683, "b": 7.471, "c": 10.013, "alpha": 87.54, "beta": 82.14, "gamma": 69.63}, "sites": [["K", "2i", 0.1111, 0.3785, 0.2272], ["K", "2i", 0.2524, 0.7367, 0.4432], ["K", "2i", 0.2597, 0.8573, 0.0594], ["Ge", "2i", 0.3062, 0.1111, 0.7253], ["O", "2i", 0.3997, 0.0032, 0.2915], ["O", "2i", 0.4577, 0.5071, 0.2101], ["H", "2i", 0.3556, 0.0796, 0.3751], ["H", "2i", 0.4365, 0.4328, 0.8279], ["H", "2i", 0.4462, 0.6199, 0.7652], ["S", "2i", 0.1645, 0.8863, 0.7432], ["S", "2i", 0.2293, 0.2967, 0.5506], ["S", "2i", 0.2292, 0.271, 0.9148]], "relaxed_in": "r²SCAN", "starting_structure": "a calculated one from the Materials Project"}, "values": {"infrared_active_lines": 33, "strongest_line_cm-1": 3234, "its_intensity_km_per_mol": 2690, "total_intensity_km_per_mol": 8532, "highest_polar_longitudinal_frequency_cm-1": 3372, "lines": [{"frequency_cm-1": 34, "symmetry": "Ag", "relative_intensity": null, "raman_active": true, "kinetic_energy": "S 45%, K 36%"}, {"frequency_cm-1": 34, "symmetry": "Au", "relative_intensity": 1, "raman_active": false, "kinetic_energy": "K 72%, S 19%"}, {"frequency_cm-1": 52, "symmetry": "Ag", "relative_intensity": null, "raman_active": true, "kinetic_energy": "S 33%, K 29%, Ge 25%", "motion": "shifts GeOHS₃ groups"}, {"frequency_cm-1": 64, "symmetry": "Au", "relative_intensity": 0, "raman_active": false, "kinetic_energy": "K 63%, S 27%"}, {"frequency_cm-1": 68, "symmetry": "Ag", "relative_intensity": null, "raman_active": true, "kinetic_energy": "K 52%, S 21%, Ge 17%"}, {"frequency_cm-1": 69, "symmetry": "Ag", "relative_intensity": null, "raman_active": true, "kinetic_energy": "K 55%, S 23%, O 17%"}, {"frequency_cm-1": 76, "symmetry": "Ag", "relative_intensity": null, "raman_active": true, "kinetic_energy": "K 72%, S 15%"}, {"frequency_cm-1": 83, "symmetry": "Au", "relative_intensity": 0, "raman_active": false, "kinetic_energy": "K 55%, S 28%"}, {"frequency_cm-1": 89, "symmetry": "Au", "relative_intensity": 0, "raman_active": false, "kinetic_energy": "K 52%, S 38%"}, {"frequency_cm-1": 90, "symmetry": "Ag", "relative_intensity": null, "raman_active": true, "kinetic_energy": "K 56%, S 32%"}, {"frequency_cm-1": 93, "symmetry": "Ag", "relative_intensity": null, "raman_active": true, "kinetic_energy": "K 60%, S 16%"}, {"frequency_cm-1": 97, "symmetry": "Au", "relative_intensity": 1, "raman_active": false, "kinetic_energy": "K 60%, S 23%"}, {"frequency_cm-1": 102, "symmetry": "Ag", "relative_intensity": null, "raman_active": true, "kinetic_energy": "K 49%, S 37%"}, {"frequency_cm-1": 102, "symmetry": "Au", "relative_intensity": 0, "raman_active": false, "kinetic_energy": "K 47%, O 28%, S 16%"}, {"frequency_cm-1": 104, "symmetry": "Ag", "relative_intensity": null, "raman_active": true, "kinetic_energy": "K 53%, S 26%"}, {"frequency_cm-1": 110, "symmetry": "Ag", "relative_intensity": null, "raman_active": true, "kinetic_energy": "K 48%, Ge 20%, S 19%"}, {"frequency_cm-1": 111, "symmetry": "Au", "relative_intensity": 2, "raman_active": false, "kinetic_energy": "K 66%, S 17%"}, {"frequency_cm-1": 112, "symmetry": "Ag", "relative_intensity": null, "raman_active": true, "kinetic_energy": "K 80%"}, {"frequency_cm-1": 115, "symmetry": "Au", "relative_intensity": 0, "raman_active": false, "kinetic_energy": "K 51%, O 31%"}, {"frequency_cm-1": 123, "symmetry": "Ag", "relative_intensity": null, "raman_active": true, "kinetic_energy": "K 54%, S 25%"}, {"frequency_cm-1": 124, "symmetry": "Au", "relative_intensity": 1, "raman_active": false, "kinetic_energy": "K 65%, S 25%"}, {"frequency_cm-1": 126, "symmetry": "Ag", "relative_intensity": null, "raman_active": true, "kinetic_energy": "K 49%, S 23%"}, {"frequency_cm-1": 129, "symmetry": "Au", "relative_intensity": 3, "raman_active": false, "kinetic_energy": "K 66%, S 25%"}, {"frequency_cm-1": 130, "symmetry": "Au", "relative_intensity": 3, "raman_active": false, "kinetic_energy": "K 62%, S 16%"}, {"frequency_cm-1": 135, "symmetry": "Ag", "relative_intensity": null, "raman_active": true, "kinetic_energy": "K 57%, S 30%"}, {"frequency_cm-1": 136, "symmetry": "Ag", "relative_intensity": null, "raman_active": true, "kinetic_energy": "K 53%, O 28%"}, {"frequency_cm-1": 138, "symmetry": "Au", "relative_intensity": 2, "raman_active": false, "kinetic_energy": "S 48%, K 40%"}, {"frequency_cm-1": 145, "symmetry": "Ag", "relative_intensity": null, "raman_active": true, "kinetic_energy": "K 56%, O 28%"}, {"frequency_cm-1": 151, "symmetry": "Au", "relative_intensity": 0, "raman_active": false, "kinetic_energy": "K 56%, O 26%"}, {"frequency_cm-1": 171, "symmetry": "Ag", "relative_intensity": null, "raman_active": true, "kinetic_energy": "S 54%, O 22%", "motion": "bends GeOHS₃ groups"}, {"frequency_cm-1": 177, "symmetry": "Au", "relative_intensity": 2, "raman_active": false, "kinetic_energy": "S 47%, O 36%"}, {"frequency_cm-1": 183, "symmetry": "Au", "relative_intensity": 0, "raman_active": false, "kinetic_energy": "S 52%, O 26%", "motion": "bends GeOHS₃ groups"}, {"frequency_cm-1": 186, "symmetry": "Ag", "relative_intensity": null, "raman_active": true, "kinetic_energy": "S 45%, O 38%"}, {"frequency_cm-1": 195, "symmetry": "Ag", "relative_intensity": null, "raman_active": true, "kinetic_energy": "S 60%, O 18%", "motion": "bends GeOHS₃ groups"}, {"frequency_cm-1": 202, "symmetry": "Au", "relative_intensity": 2, "raman_active": false, "kinetic_energy": "S 62%, O 17%", "motion": "bends GeOHS₃ groups"}, {"frequency_cm-1": 204, "symmetry": "Ag", "relative_intensity": null, "raman_active": true, "kinetic_energy": "S 55%, O 32%", "motion": "bends GeOHS₃ groups"}, {"frequency_cm-1": 206, "symmetry": "Au", "relative_intensity": 2, "raman_active": false, "kinetic_energy": "S 54%, O 25%, Ge 16%", "motion": "bends GeOHS₃ groups"}, {"frequency_cm-1": 249, "symmetry": "Au", "relative_intensity": 0, "raman_active": false, "kinetic_energy": "O 58%, S 30%"}, {"frequency_cm-1": 250, "symmetry": "Ag", "relative_intensity": null, "raman_active": true, "kinetic_energy": "O 61%, S 27%"}, {"frequency_cm-1": 254, "symmetry": "Au", "relative_intensity": 3, "raman_active": false, "kinetic_energy": "O 60%, S 21%", "motion": "bends GeOHS₃ groups"}, {"frequency_cm-1": 259, "symmetry": "Ag", "relative_intensity": null, "raman_active": true, "kinetic_energy": "O 54%, S 27%", "motion": "bends GeOHS₃ groups"}, {"frequency_cm-1": 260, "symmetry": "Au", "relative_intensity": 2, "raman_active": false, "kinetic_energy": "O 67%, S 15%", "motion": "bends GeOHS₃ groups"}, {"frequency_cm-1": 268, "symmetry": "Ag", "relative_intensity": null, "raman_active": true, "kinetic_energy": "O 58%, S 26%", "motion": "bends GeOHS₃ groups"}, {"frequency_cm-1": 390, "symmetry": "Ag", "relative_intensity": null, "raman_active": true, "kinetic_energy": "S 91%", "motion": "stretches Ge–S symmetrically"}, {"frequency_cm-1": 391, "symmetry": "Au", "relative_intensity": 0, "raman_active": false, "kinetic_energy": "S 91%", "motion": "stretches Ge–S symmetrically"}, {"frequency_cm-1": 404, "symmetry": "Au", "relative_intensity": 12, "raman_active": false, "kinetic_energy": "S 64%, Ge 35%", "motion": "stretches Ge–S antisymmetrically"}, {"frequency_cm-1": 411, "symmetry": "Ag", "relative_intensity": null, "raman_active": true, "kinetic_energy": "S 65%, Ge 34%", "motion": "stretches Ge–S antisymmetrically"}, {"frequency_cm-1": 417, "symmetry": "Au", "relative_intensity": 12, "raman_active": false, "kinetic_energy": "S 64%, Ge 35%", "motion": "stretches Ge–S antisymmetrically"}, {"frequency_cm-1": 424, "symmetry": "Ag", "relative_intensity": null, "raman_active": true, "kinetic_energy": "S 63%, Ge 36%", "motion": "stretches Ge–S antisymmetrically"}, {"frequency_cm-1": 580, "symmetry": "Ag", "relative_intensity": null, "raman_active": true, "kinetic_energy": "O 80%, Ge 15%", "motion": "stretches Ge–O"}, {"frequency_cm-1": 584, "symmetry": "Au", "relative_intensity": 8, "raman_active": false, "kinetic_energy": "O 79%, Ge 17%", "motion": "stretches Ge–O"}, {"frequency_cm-1": 610, "symmetry": "Au", "relative_intensity": 0, "raman_active": false, "kinetic_energy": "H 98%", "motion": "turns H₂O groups"}, {"frequency_cm-1": 610, "symmetry": "Ag", "relative_intensity": null, "raman_active": true, "kinetic_energy": "H 98%", "motion": "turns H₂O groups"}, {"frequency_cm-1": 657, "symmetry": "Ag", "relative_intensity": null, "raman_active": true, "kinetic_energy": "H 97%", "motion": "turns H₂O groups"}, {"frequency_cm-1": 658, "symmetry": "Au", "relative_intensity": 4, "raman_active": false, "kinetic_energy": "H 96%", "motion": "turns H₂O groups"}, {"frequency_cm-1": 743, "symmetry": "Au", "relative_intensity": 6, "raman_active": false, "kinetic_energy": "H 94%", "motion": "turns H₂O groups"}, {"frequency_cm-1": 756, "symmetry": "Ag", "relative_intensity": null, "raman_active": true, "kinetic_energy": "H 93%", "motion": "turns H₂O groups"}, {"frequency_cm-1": 766, "symmetry": "Ag", "relative_intensity": null, "raman_active": true, "kinetic_energy": "H 96%", "motion": "bends GeOHS₃ groups"}, {"frequency_cm-1": 768, "symmetry": "Au", "relative_intensity": 3, "raman_active": false, "kinetic_energy": "H 96%", "motion": "bends GeOHS₃ groups"}, {"frequency_cm-1": 1086, "symmetry": "Au", "relative_intensity": 4, "raman_active": false, "kinetic_energy": "H 94%", "motion": "bends GeOHS₃ groups"}, {"frequency_cm-1": 1093, "symmetry": "Ag", "relative_intensity": null, "raman_active": true, "kinetic_energy": "H 94%", "motion": "bends GeOHS₃ groups"}, {"frequency_cm-1": 1683, "symmetry": "Ag", "relative_intensity": null, "raman_active": true, "kinetic_energy": "H 94%", "motion": "bends H₂O groups"}, {"frequency_cm-1": 1685, "symmetry": "Au", "relative_intensity": 4, "raman_active": false, "kinetic_energy": "H 94%", "motion": "bends H₂O groups"}, {"frequency_cm-1": 3234, "symmetry": "Ag", "relative_intensity": null, "raman_active": true, "kinetic_energy": "H 93%", "motion": "stretches O–H"}, {"frequency_cm-1": 3234, "symmetry": "Au", "relative_intensity": 100, "raman_active": false, "kinetic_energy": "H 93%", "motion": "stretches O–H"}, {"frequency_cm-1": 3314, "symmetry": "Au", "relative_intensity": 58, "raman_active": false, "kinetic_energy": "H 95%", "motion": "stretches O–H"}, {"frequency_cm-1": 3315, "symmetry": "Ag", "relative_intensity": null, "raman_active": true, "kinetic_energy": "H 95%", "motion": "stretches O–H"}, {"frequency_cm-1": 3334, "symmetry": "Ag", "relative_intensity": null, "raman_active": true, "kinetic_energy": "H 94%", "motion": "stretches O–H"}, {"frequency_cm-1": 3348, "symmetry": "Au", "relative_intensity": 76, "raman_active": false, "kinetic_energy": "H 94%", "motion": "stretches O–H"}]}, "ground_state": {"method": "r²SCAN", "program": "dft", "energy_above_hull_meV_per_atom": 0, "magnetic_order": "none"}, "notes_on_the_results": {"notes": ["The Born charges, as means over directions and each element's atoms, are 1.19 for K, 2.53 for Ge, −1.53 for O, 0.61 for H and −1.63 for S. A line's dipole needn't follow from the mean Born charges, since their principal values run from 1.80 to 2.96 for Ge, from −2.38 to −0.84 for O, from 0.17 to 1.52 for H and from −2.38 to −1.05 for S."]}, "run_times": {"this_property": ["r²SCAN DFPT Γ-point phonons, permittivity and Born charges with their ground state (24 atoms, 24 k-points, further k-points of its own for the field's response): 80 s on 16 vCPUs (Intel Xeon)."]}}